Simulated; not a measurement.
{"material": "rutile TiO₂, as a (001) film strained 25% of the way to the lattice of WO₂", "wanted": "its permittivity, soft modes and gap, as a capacitor's dielectric", "series": ["rutile TiO₂, as a (hkl) film strained 25% of the way to the lattice of WO₂: the film's plane changes", "rutile TiO₂, as a (001) film strained 25% of the way to the lattice of an electrode: the electrode changes", "rutile TiO₂, as a (001) film strained towards the lattice of WO₂: the share of the misfit changes"], "method": "Plane-wave PAW DFT in VASP 6.6.1 (a patched build, r10), at 0 K and without spin, in a neutral periodic cell, Ti₈O₁₆. It has a cutoff of 600 eV, mostly the GW potentials, a correction for Pulay stress, and 16 k-points, moved a quarter of a step off Γ. The learned potential PET-MAD searched for distortions from 33 shaken starts, and PBEsol relaxed its lowest 2 minima and went on from the lowest. Each functional relaxed the atoms and the lattice itself, and went on downhill wherever a vibration at Γ was unstable, alone or with a strain, whose stiffness was taken from the learned potential. So only distortions with this cell's period were tried. The film is a bulk cell with no surfaces, which can stretch and shear out of its plane. Its strain is counted from the stress-free cell's lattice in the same functional, made tetragonal at its own volume, and is positive in tension. The electrode gives only its lattice, which is relaxed in that functional without spin, in a cell that lets its W atoms pair. The misfit is between the two crystals' lattices, each averaged to its ideal phase's symmetry. Force constants are by central differences: along all 69 directions in PBEsol, and along the soft and polar ones (15 in r²SCAN+rVV10 and 17 in the LDA) in the others, with PBEsol's between the rest. Optical permittivities and Born charges are by perturbation theory, which VASP doesn't have for meta-GGAs. So each permittivity that is labelled r²SCAN+rVV10 has that functional's structure and forces, but PBEsol's optical part and Born charges on that structure. For fields of 1 MV/cm, the atoms are relaxed at fixed strain under the field's forces on their zero-field Born charges, with the symmetry that the field leaves. Gaps are on a finer mesh through Γ. A hybrid's is for the r²SCAN+rVV10 structure, as PBEsol's gap there plus the hybrid's change from it on a coarse mesh. The dielectric-dependent hybrid is PBE0 with its share of exact exchange set to 1 over PBEsol's mean optical permittivity there.", "definitions": "Permittivities are relative and at fixed strain, for one domain with classical ions at 0 K, and have no part from moving walls, hopping defects or carriers. a, b and c are the conventional axes of the ideal rutile structure, as this cell deforms them. Where it shears them, values along a, b and c are along the three perpendicular directions that lie nearest to them. A mean is a third of the trace. A numerical range is for every force constant being 0.1 eV/Å² stiffer or softer, and a permittivity is given as over a value where a direction that carries a dipole is too flat to resolve. The permittivity between two fields is the change in electric displacement over the change in field, each applied to the relaxed cell. An axis's soft mode is the lowest transverse vibration that gives at least a tenth of the ions' permittivity along it, or else the one that gives most. Where several give about a tenth, a slight change in the forces can change which that is. Even with no strain, a film's plane can split equal vibrations, and so their share. A negative frequency is an imaginary one. A polar distortion is one that allows a polarisation which the ions on their ideal sites wouldn't, and may be only a dopant's off-centring. Shifts are from the nearest ideal sites, less the anions' mean shift. Their polarisation has no part from the electrons, and includes that of the atoms that move around a dopant or vacancy, which isn't ferroelectricity. Space groups hold within 0.012 Å, and coordinations are Hoppe's effective ones. A cell's framework is the bonds of the cations on Ti's sites, up to 1.3 times each one's mean length. The cell counts as its phase while it keeps most of the ideal framework's bonds, gains few others, and keeps roughly its shape, so it may be tilted, distorted, or rebuilt around a dopant.", "known_errors": ["Against measurements, where the first method is judged by marks that were set beforehand. In these checks alone, a cell with any polar distortion counts as having a 1/ε of 0, since none of the measured crystals is ferroelectric.", "1/ε of rutile, anatase, SnO₂ and GeO₂ at room temperature, in r²SCAN+rVV10, PBEsol and the LDA: 7 values are off by a mean 27%, 31% and 21%, or with signs −23%, −31% and −19% (mark 20%). That misses.", "1/ε of rutile, titanates and BaZrO₃ under 50 K, in r²SCAN+rVV10, PBEsol and the LDA: 6 values are off by a mean 32%, 49% and 31%, or with signs −27%, −49% and −2.7% (mark 20%). That misses.", "1/ε between undoped oxides or their axes, in r²SCAN+rVV10, PBEsol and the LDA: 20 changes are off by 23%, 24% and 26% of their mean size (mark 50%); the sign is right in 20, 20 and 20 of 20 (mark 80%). That passes. Scored again afterwards, with each polar cell's own permittivity: 20 changes are off by 24%, 26% and 26% of their mean size; the sign is right in 20, 19 and 20 of 20.", "Anatase's soft mode under strain, with no measurement on strained rutile, in r²SCAN+rVV10, PBEsol and the LDA: 3 changes are off by 113%, 121% and 62% of their mean size (mark 50%); the sign is right in 3, 3 and 3 of 3 (mark 100%). That misses.", "SrTiO₃'s permittivity between ±1 MV/cm at room temperature, from a fit that is probably extrapolated, and which of two directions in rutile a field lowers more, in r²SCAN+rVV10, PBEsol and the LDA: 1 value is off by 39%, 54% and 17%, or with signs 39%, 54% and 17% (mark 30%); the sign is right in 1, 1 and 1 of 1 (mark 100%). That misses.", "Undoped oxides' soft modes at room temperature, in r²SCAN+rVV10, PBEsol and the LDA: 11 values are off by a mean 17%, 27% and 15%, or with signs −14%, −27% and −9% (mark 15%). That misses.", "Lattice constants from rutile to RuO₂, IrO₂ and SnO₂, in r²SCAN+rVV10, PBEsol and the LDA: 6 changes are off by 10%, 17% and 16% of their mean size (mark 20%); the sign is right in 6, 6 and 6 of 6 (mark 100%). That passes.", "Undoped oxides' lattice constants at room temperature, in r²SCAN+rVV10, PBEsol and the LDA: 12 values are off by a mean 0.2%, 0.3% and 1.2%, or with signs −0.2%, −0.3% and −1.2% (mark 0.5%). That passes.", "Undoped oxides' optical permittivity, which for the first method is PBEsol's on its structure, in r²SCAN+rVV10, PBEsol and the LDA: 7 values are off by a mean 15%, 16% and 15%, or with signs 15%, 16% and 15% (mark 10%). That misses.", "Undoped oxides' gaps, mostly optical ones, in HSE06, the dielectric-dependent hybrid, r²SCAN+rVV10, PBEsol and the LDA: 18 values are off by a mean 8%, 6%, 29%, 42% and 40%, or with signs −2.6%, 3.0%, −29%, −42% and −40% (mark 10%); 11 changes are off by 38%, 20%, 38%, 48% and 43% of their mean size (mark 50%); the sign is right in 10, 11, 10, 9 and 10 of 11 (mark 80%). That passes.", "Undoped rutile TiO₂ is much too soft here. Its permittivity in r²SCAN+rVV10 is about 270 along a and 440 along c, against a measured 90 and 167 at room temperature, and 115 and 251 at 4 K (Samara and Peercy). So it probably turns polar too readily with strain or dopants. In PBEsol even the stress-free crystal distorts, by its vibration at (½, ½, ¼), which the real one doesn't.", "A ferroelectric cell's permittivity is that of one frozen domain. So a dopant or strain that makes it more polar can lower it here, and yet raise it at room temperature, by bringing the Curie point nearer. No such permittivity has a check against measurements.", "A finer k-mesh moved a soft mode's force constant by up to 0.1 eV/Å² in rutile, anatase and SrTiO₃, which is about 3% of a permittivity of 100, and 30% of one of 1,000. Equivalent axes can differ by as much. Four cases were repeated whole on finer meshes, which moved their gaps by under 1%.", "In the first 63 repeats in Quantum ESPRESSO, with other potentials, PBEsol's 1/ε differed by a median 3%. Soft crystals differed more: KTaO₃'s permittivity was about 330 here and 2,500 there, and BaO's 109 and 75.", "The learned potential slightly favours polar forms. Of the first 135 cells that were searched again from another seed, two ended lower, by 1 and 4 meV per formula unit. "], "doubts": ["Some of these results are doubtful; see the notes after them."], "static_permittivity_normal_to_the_film": {"r²SCAN+rVV10": 319, "PBEsol": 381, "LDA": 451}, "static_permittivity_along_a_b_c": {"r²SCAN+rVV10": [172, 172, 319], "PBEsol": [149, 149, 381], "LDA": [221, 221, 451]}, "mean_static_permittivity": {"r²SCAN+rVV10": 221, "PBEsol": 227, "LDA": 298}, "optical_permittivity_along_a_b_c": {"PBEsol on the r²SCAN+rVV10 structure": [6.98, 6.98, 8.72], "PBEsol": [6.84, 6.84, 8.61], "LDA": [7.15, 7.15, 8.89]}, "normal to the film": {"static_permittivity's_numerical_range": {"r²SCAN+rVV10": [299, 341], "PBEsol": [351, 423], "LDA": [415, 494]}, "permittivity_between_fields_of_±1_MV_per_cm": {"r²SCAN+rVV10": 403, "PBEsol": 510, "LDA": 375}, "polarisation_gained_in_each_field_uC_per_cm2": {"r²SCAN+rVV10": [35.59, 35.59], "PBEsol": [44.99, 44.99], "LDA": [33.09, 33.09]}, "energy_stored_in_each_field_J_per_cm3": {"r²SCAN+rVV10": [18.49, 18.49], "PBEsol": [19.59, 19.59], "LDA": [12.96, 12.96]}}, "soft_mode_along_a_b_c_per_cm": {"r²SCAN+rVV10": [104, 104, 119], "PBEsol": [106, 106, 102], "LDA": [104, 104, 104]}, "its_share_of_the_ions'_permittivity": {"r²SCAN+rVV10": [0.33, 0.33, 0.98], "PBEsol": [0.39, 0.39, 0.2], "LDA": [0.26, 0.26, 0.99]}, "the_cell's_lowest_and_highest_optical_vibration_per_cm": {"PBEsol": [21, 775]}, "gap_eV": {"r²SCAN+rVV10": 2.27, "PBEsol": 1.95, "LDA": 1.88, "HSE06": 3.45, "dielectric-dependent hybrid": 3.11}, "dielectric-dependent_hybrid's_share_of_exact_exchange": 0.132, "space_group": {"r²SCAN+rVV10": "I-4", "PBEsol": "I-4", "LDA": "I-4"}, "a_b_c_A": {"r²SCAN+rVV10": [4.66, 4.66, 2.925], "PBEsol": [4.667, 4.667, 2.915], "LDA": [4.629, 4.629, 2.89]}, "angles_deg": {"r²SCAN+rVV10": [90.0, 90.0, 90.0], "PBEsol": [90.0, 90.0, 90.0], "LDA": [90.0, 90.0, 90.0]}, "volume_per_formula_unit_A3": {"r²SCAN+rVV10": 31.76, "PBEsol": 31.75, "LDA": 30.96}, "mean_polar_shift_of_Ti_along_a_b_c_A": {"r²SCAN+rVV10": [0.0, 0.0, 0.0], "PBEsol": [0.0, 0.0, 0.0], "LDA": [0.0, 0.0, 0.0]}, "as_a_film": {"normal_along_a_b_c": [0.0, 0.0, 1.0], "electrode's_a_A": {"r²SCAN+rVV10": [4.887], "PBEsol": [4.89], "LDA": [4.86]}, "strain_of_a_that_sets_the_plane_percent": {"r²SCAN+rVV10": [1.65], "PBEsol": [1.62], "LDA": [1.69]}, "mean_stress_in_the_plane_GPa": {"r²SCAN+rVV10": 5.4, "PBEsol": 4.7, "LDA": 6.1}, "energy_over_the_stress-free_cell_meV_per_formula_unit": {"r²SCAN+rVV10": 19.0, "PBEsol": 15.6, "LDA": 21.0}}, "what_explains_them_in_r²SCAN+rVV10": {"by_element": {"Ti": {"mean_bond_A": 1.957, "shortest_bond_A": 1.893, "coordination": 5.8, "largest_shift_A": 0.1, "mean_PBEsol_born_charge_along_a_b_c_e": [5.89, 5.89, 7.6]}, "O": {"largest_shift_A": 0.0, "mean_PBEsol_born_charge_along_a_b_c_e": [-2.95, -2.95, -3.8]}}, "framework's_bonds": {"ideal": 48, "lost": 0, "new": 0}, "valence_edge": {"over_the_mean_potential_at_the_oxygen_cores_eV": 122.7, "elements'_shares": {"O": 0.95, "Ti": 0.05}}, "conduction_edge": {"over_the_mean_potential_at_the_oxygen_cores_eV": 124.98, "elements'_shares": {"Ti": 0.96}}}, "changes": {"from": "rutile TiO₂, as a (001) film at 0% biaxial strain", "1000 over the static permittivity normal to the film": {"r²SCAN+rVV10": 0.8, "PBEsol": 1.5, "LDA": -0.8, "methods_agree_on_the_sign": "no"}, "1000 over the mean static permittivity": {"r²SCAN+rVV10": 1.4, "PBEsol": 2.4, "LDA": -0.7, "methods_agree_on_the_sign": "no"}, "the permittivity between fields of ±1 MV/cm normal to the film": {"r²SCAN+rVV10": 99.0, "PBEsol": 95.0, "LDA": 103.0, "methods_agree_on_the_sign": "yes"}, "the gap, in eV": {"r²SCAN+rVV10": 0.06, "PBEsol": 0.08, "LDA": 0.04, "HSE06": 0.05, "dielectric-dependent hybrid": 0.11, "methods_agree_on_the_sign": "yes"}}, "second_code": {"method": "PBEsol in Quantum ESPRESSO 7.5, with PseudoDojo's norm-conserving potentials at 100 Ry, on VASP's PBEsol structure and k-points. It has its own optical permittivity, Born charges and forces, with the ions free only along VASP's responses to fields. A negative inverse means that this structure is unstable there.", "1000_over_each_principal_static_permittivity": {"VASP": [2.6, 6.7, 6.7], "Quantum ESPRESSO": [2.8, 7.0, 7.0]}, "mean_optical_permittivity": {"VASP": 7.43, "Quantum ESPRESSO": 7.32}, "its_pressure_less_VASP's_GPa": -0.5}, "wholly_in_r²SCAN+rVV10": {"method": "The same structure and force constants, with r²SCAN+rVV10's own optical permittivity and Born charges, from finite fields on a k-mesh of their own. In tests in PBEsol, such meshes made the optical permittivity 2 to 3% too low.", "static_permittivity_along_a_b_c": [164, 164, 300], "optical_permittivity_along_a_b_c": [6.06, 6.06, 7.55]}, "r²SCAN+rVV10_structure": {"cell_A": [[4.66, 4.66, 0.0], [4.66, -4.66, 0.0], [-4.66, 0.0, -5.85]], "fractional_positions": {"Ti": "0.3707 0.8608 0.7502; 0.1122 0.6320 0.2497; 0.8795 0.3895 0.7502; 0.2642 0.2455 0.4998; 0.6375 0.1178 0.2497; 0.0072 0.0128 0.0003; 0.7355 0.7543 0.4998; 0.4930 0.4875 0.0003", "O": "0.3749 0.1803 0.7497; 0.3749 0.5693 0.7499; 0.0556 0.7501 0.5003; 0.4444 0.7501 0.5001; 0.1255 0.3200 0.2504; 0.1250 0.9304 0.2500; 0.1946 0.5000 0.0000; 0.8747 0.0694 0.7497; 0.8750 0.6806 0.7499; 0.5557 0.2500 0.5001; 0.9447 0.2503 0.5003; 0.6249 0.4305 0.2504; 0.3054 0.0000 0.0000; 0.6945 0.9995 0.9996; 0.6250 0.8196 0.2500; 0.8050 0.5001 0.9996"}}, "notes_on_the_results": {"doubts": ["In PBEsol a field of 1 MV/cm seems to switch the cell to another polarisation or form, which may even lie slightly lower, so the permittivity between the fields includes that jump, and may not be reversible.", "In r²SCAN+rVV10 and the LDA a vibration is so flat that the space group, and the directions of any tilts or polarisation, aren't settled."]}, "run_times": ["a search with the learned potential PET-MAD, 3 runs (12 to 24 atoms): 47 to 79 s each on 16 vCPUs (AMD EPYC, Intel Xeon).", "PBEsol permittivity and Born charges by perturbation theory in Quantum ESPRESSO (24 atoms): 3,158 s on 16 vCPUs (AMD EPYC).", "PBEsol forces on displaced atoms in Quantum ESPRESSO, 3 runs (24 atoms): 724 to 765 s each on 16 vCPUs (AMD EPYC, Intel Xeon)."]}